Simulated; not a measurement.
{"formula": "Cs8Fe2O7", "space_group": "P2_1/c", "property": "effective masses", "method": {"name": "r²SCAN+U without spin–orbit coupling or phonons, as the bare bands' conductivity masses, averaged over each edge's carriers at 300 K", "program": "The DFT code and BoltzTraP2 26.3.1"}, "notes": ["A carrier's mass is the harmonic mean over directions.", "The distance to the next band is the least at one k-point, among the states within 0.1 eV of the edge.", "The moments are held in their order, which a real crystal may have lost at 300 K. Another order, even of nearly the same energy, can halve or double a heavy mass.", "These masses can depend strongly on the U, and with the same U two codes differed by a quarter in one of our tests. Real carriers in such a crystal may hop as small polarons, which are left out.", "Coordinates of k are in the reciprocal axes of the conventional cell.", "The remaining notes are on the crystal's structure and ground state.", "In our tests on oxides, the gap in r²SCAN with a U missed measured ones by 0.5 eV on average, and was about as often too wide as too narrow.", "r²SCAN+U can choose the wrong magnetic order, or give one to a crystal that really has none."], "caution": "Some of these results are doubtful; see the notes after them.", "values": {"electron_mass_mₑ": 0.53, "electron_masses_by_direction_mₑ": {"at 7° from the normal to the ab plane": 0.48, "at 7° from a": 0.53, "along b": 0.6}, "electron_density_of_states_mass_mₑ": 0.51, "effective_density_of_conduction_states_at_300_K_per_cm3": 9.2e+18, "conduction_bottom_at": "Γ", "distance_to_the_next_conduction_band_of_its_spin_eV": 0.17, "hole_mass_mₑ": 23, "hole_masses_by_direction_mₑ": {"at 14° from the normal to the bc plane": 17, "along b": 23, "at 14° from c": 38}, "hole_density_of_states_mass_mₑ": 13, "effective_density_of_valence_states_at_300_K_per_cm3": 1.2e+21, "valence_top_at": "zone-boundary point k = (0.5, 0, −0.5)", "distance_to_the_next_valence_band_of_its_spin_eV": 0.0}, "structure": {"cell": {"a": 7.4, "b": 17.992, "c": 7.223, "beta": 119.13}, "sites": [["Cs", "4e", 0.2172, 0.1923, 0.7628], ["Cs", "4e", 0.2298, 0.5074, 0.2674], ["Cs", "4e", 0.246, 0.7142, 0.2905], ["Cs", "4e", 0.3627, 0.0837, 0.3555], ["Fe", "4e", 0.1371, 0.594, 0.6367], ["O", "2a", 0, 0, 0], ["O", "4e", 0.0296, 0.1729, 0.0419], ["O", "4e", 0.1496, 0.6047, 0.904], ["O", "4e", 0.4033, 0.5974, 0.6613]], "relaxed_in": "r²SCAN+U (U = 2.5 eV on Fe)", "starting_structure": "a calculated one from the Materials Project"}, "ground_state": {"method": "r²SCAN+U", "program": "dft", "energy_above_hull_meV_per_atom": 0, "magnetic_order": "antiferromagnetic"}, "notes_on_the_results": {"on_the_method": {"known_error": "We have no test on magnets or on bands as narrow as its holes', whose masses depend strongly on the functional and the U, and whose real carriers often hop as small polarons."}}, "run_times": {"this_property": ["r²SCAN+U single point with band energies, 7 runs (34 atoms, 60 k-points, spin-polarised): from 59 s (bands at 1 k-point) to 12 min (bands at 320 k-points) on 16 vCPUs (AMD EPYC), summing to 32 min.", "BoltzTraP2, band interpolation and Boltzmann transport (34 atoms, 16 bands, 285 irreducible k-points): 11 s on 4 vCPUs (Intel Xeon).", "Together these used 8.6 vCPU-hours."]}}